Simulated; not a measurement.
{"property": "adsorption energy", "adsorbate": "Mo(NtBu)2(NMe2)2", "adsorbate_name": "bis(tert-butylimido)bis(dimethylamido)molybdenum", "adsorbate_formula": "C12H30MoN4", "surface": "Mo(110), with half a layer of O in threefold hollows (2×1)", "series": ["Adsorption of compounds of Mo on Mo(110), with half a layer of O in threefold hollows (2×1), changing the ligands", "Adsorption of Mo(NtBu)2(NMe2)2 on metals with adsorbed O, changing the metal, with its usual cover of O", "Adsorption of Mo(NtBu)2(NMe2)2 on the metals, nitrides and oxides that meet in selective deposition, changing the surface"], "definition": "The energy of the slab with one adsorbate, less those of the relaxed clean slab and the free adsorbate, so that a negative one means binding. It has no zero-point, thermal or spin–orbit term.", "method": "Plane-wave PAW DFT, with a dipole correction and Gaussian smearing of 0.2 eV, extrapolated to none. r²SCAN+rVV10 relaxed the slabs at a cutoff of 570 eV with a shifted 2×2 mesh, and their energies are single points with a shifted 3×3 mesh. rev-vdW-DF2 and vdW-DF2 each relaxed the lowest structure and its references again, with no search of its own (so a looser form may be lower in it) and with the slab scaled to its own lattice, at 510 eV (570 for vdW-DF2). The free adsorbate is in a box, at Γ with 0.01 eV of smearing, relaxed from a conformer that the learned potential OrbMol chose. The DFT code's cutoffs are the middle of a smooth edge, and its single points have its search for lower electronic states. The slab's runs have no spin, and that with the adsorbate was tested for a magnetic state.", "slab": "The slab was cut from the bulk crystal, with 4 atomic layers. The lowest 2 are held at the bulk's places. Its pattern was then repeated in a wider cell. Its cell has 104 Mo and 13 O, and one adsorbate on one side, which is 0.55 per nm².", "search": "The learned potential PET-MAD with D3 and another learned potential proposed poses from 240 starts and 48 further moves. DFT took a few steps in 10 trials, and went on to relax 3. The search was for the whole molecule, and didn't look for its reactions, whose products may lie much lower. Starts were put in contact, so a barrier may lie between the gas and a structure here.", "known_errors": "This sort of face wasn't checked against measurements. On others r²SCAN+rVV10 mostly bound small adsorbates too strongly, with mean errors of 23% for atoms, radicals and CO on bare metals, 31% for other molecules there and 41% on bare conducting compounds. Against the RPA on its own structures, on Cu, Ru, Mo and TiN, r²SCAN+rVV10 bound molecules more strongly by 0.42 eV on average (44%, in 38 cases), and atoms and radicals by 0.45 eV (12%, in 17). rev-vdW-DF2 did so by 21% and 13%. In 70 random cases, two searches that were at least as thorough as this one differed by over 0.05 eV in five (by up to 1.2 eV, or about 50%), and in a sixth only one of them found a minimum with the molecule whole. So a lower structure is missed in a few per cent or more. In 25 cases, 1.3 to 2 times the area moved the energy by 0.02 eV on average (1%), and 0.19 at most. On ten metallic faces two more held layers moved CO's and O's energies by 0.06 eV on average (2%), and by 0.13 at most.", "notes": ["The pattern of O is borrowed from W(110)."], "adsorption_energy_eV": {"r²SCAN+rVV10": -2.57, "rev-vdW-DF2": -2.05, "vdW-DF2": -1.43}, "agreement": "The 3 functionals agree on the sign. They span 1.14 eV, or 44% of r²SCAN+rVV10's value.", "log10_of_the_desorption_rate_per_s": {"about": "Only an estimate, which takes the binding energy for the barrier. Its prefactor of 1e16 per second is assumed, and could be off by two or three powers of ten. Each 0.1 eV of error in the energy is about another, and r²SCAN+rVV10 mostly binds too strongly, so the true rate is probably higher, and may lie outside the range. A reaction may come first.", "150 °C": {"r²SCAN+rVV10": -15, "range_over_the_functionals": [-15, -1]}, "300 °C": {"r²SCAN+rVV10": -7, "range_over_the_functionals": [-7, 3]}}, "in_r²SCAN+rVV10": {"geometry": {"about": "A bond here is a distance within 0.4 Å of the sum of two covalent radii, or 0.3 Å with H.", "binding": "Its Mo is bonded to 2 O of the surface; 2 of its N are each bonded to 1 Mo of the surface.", "bonds_to_the_surface": {"adsorbate Mo (which had bonds to 4 N) to surface O (which had bonds to 3 Mo)": {"ang": [2.25, 2.43], "bond_index_ICOBI": [0.23, 0.14]}, "adsorbate N (which had bonds to 2 C and 1 Mo) to surface Mo (which had 1 O among its neighbours)": {"ang": [2.33], "bond_index_ICOBI": [0.4]}, "adsorbate N (which had bonds to 2 C and 1 Mo) to surface Mo (which had 2 O among its neighbours)": {"ang": [2.42], "bond_index_ICOBI": [0.33]}}, "height_of_its_lowest_N_over_the_outermost_O_ang": 1.28, "its_most_changed_bonds_free_and_adsorbed_ang": {"Mo–N": [[1.969, 2.183], [1.969, 2.182], [1.756, 1.74], [1.756, 1.745]], "C–N": [[1.447, 1.483], [1.447, 1.475], [1.447, 1.474], [1.447, 1.474]]}, "largest_move_in_the_slab_but_for_H_ang": {"Mo": 0.27}, "shortest_distance_to_its_periodic_images_ang": 6.36}, "parts_of_the_energy_eV": {"straining_the_slab": 0.55, "straining_the_adsorbate": 1.8, "between_its_periodic_images_without_the_slab": 0.0, "joining_the_two_in_those_shapes": -4.92}, "rVV10's_term_within_the_whole_eV": -1.4, "bader_charges_e": {"net_on_the_adsorbate's_atoms": 0.28, "at_its_closest_bonds_before_and_after": {"surface Mo (which had 1 O among its neighbours)": [0.38, 0.55], "adsorbate N (which had bonds to 2 C and 1 Mo)": [-1.19, -1.16], "surface Mo (which had 2 O among its neighbours)": [0.62, 0.72], "adsorbate Mo (which had bonds to 4 N)": [2.28, 2.3]}}, "dipole_of_the_free_adsorbate_debye": 0.07, "work_function_clean_and_covered_eV": [5.18, 3.9], "d_band_centre_of_the_clean_site_from_the_fermi_level_eV": {"Mo": -0.36}, "other_relaxed_structures": [{"binding": "Its Mo is bonded to 2 O of the surface; 2 of its N are each bonded to 1 Mo of the surface.", "closest_bonds": ["adsorbate Mo (which had bonds to 4 N) to surface O (which had bonds to 3 Mo), 2.24 Å", "adsorbate N (which had bonds to 2 C and 1 Mo) to surface Mo (which had 1 O among its neighbours), 2.33 Å"], "energy_from_the_same_zero_eV": -2.51}, {"binding": "2 of its N are each bonded to 1 Mo of the surface; its Mo is bonded to 1 Mo and 2 O of the surface. Within the slab 1 Mo–O bond opened and 1 Mo–O bond formed.", "closest_bonds": ["adsorbate N (which had bonds to 1 C and 1 Mo) to surface Mo (which had 1 O among its neighbours), 1.95 Å", "adsorbate Mo (which had bonds to 4 N) to surface Mo (which had 2 O among its neighbours), 2.82 Å"], "energy_from_the_same_zero_eV": -1.65}], "structure": {"about": "In Å, from the slab's nearest atom, with z along the outward normal.", "cell_ang": [[13.704, 0.0, 0.0], [-5.41, 13.261, 0.0], [0.0, 0.0, 32.0]], "adsorbate": ["Mo -2.21 -4.55 1.99", "C -3.78 -2.33 4.87", "C -4.31 -2.67 3.47", "C -4.52 -1.38 2.67", "C -5.64 -3.42 3.57", "N -3.37 -3.52 2.77", "H -2.82 -1.83 4.81", "H -3.67 -3.24 5.47", "H -4.49 -1.67 5.37", "H -4.81 -1.62 1.65", "H -5.32 -0.79 3.13", "H -3.61 -0.77 2.65", "H -5.51 -4.37 4.09", "H -6.05 -3.61 2.58", "H -6.36 -2.82 4.13", "C -2.37 -6.12 5.32", "C -1.06 -5.67 4.66", "C -0.52 -4.43 5.39", "C -0.02 -6.79 4.70", "N -1.32 -5.33 3.28", "H -3.13 -5.35 5.21", "H -2.74 -7.04 4.86", "H -2.20 -6.31 6.38", "H 0.44 -4.12 4.97", "H -1.23 -3.60 5.30", "H -0.38 -4.66 6.44", "H -0.40 -7.68 4.18", "H 0.21 -7.06 5.73", "H 0.90 -6.48 4.20", "C -2.55 -7.56 1.77", "N -3.24 -6.34 1.32", "C -4.61 -6.39 1.87", "H -1.51 -7.56 1.44", "H -2.54 -7.62 2.87", "H -3.06 -8.46 1.41", "H -5.14 -7.30 1.56", "H -5.18 -5.52 1.56", "H -4.58 -6.40 2.97", "C -0.91 -1.80 2.06", "N -0.69 -3.10 1.39", "C 0.64 -3.57 1.86", "H -1.81 -1.32 1.67", "H -0.06 -1.12 1.89", "H -1.02 -1.95 3.13", "H 0.83 -4.59 1.53", "H 0.68 -3.56 2.95", "H 1.43 -2.91 1.49"], "nearest_atoms_of_the_slab": ["O 0.00 0.00 0.00", "O -1.11 -5.27 0.16", "O 1.41 -6.20 0.02", "O -4.72 -9.26 0.04", "Mo -0.83 -3.43 -0.90", "Mo -2.78 -5.73 -0.97", "O -3.59 -4.07 0.05", "O -2.19 -10.30 0.03", "O 2.49 -1.08 0.03", "O -6.14 -3.12 0.03", "O -7.23 -8.20 0.03", "Mo -5.25 -4.57 -1.10", "Mo -4.42 -7.64 -1.16", "Mo 1.74 -4.55 -1.17", "Mo -1.84 -8.69 -1.17", "Mo -1.67 -0.47 -1.10", "O -2.54 0.98 0.04", "Mo -5.83 -1.50 -1.16", "Mo -0.23 -6.63 -1.11", "Mo 0.85 -1.50 -1.11", "Mo 3.38 -2.54 -1.10", "Mo -6.92 -6.59 -1.16", "Mo -3.29 -2.49 -1.18", "Mo -3.84 -10.72 -1.09", "Mo -4.20 0.52 -1.09", "Mo -6.37 -9.68 -1.09"]}}, "as_the_other_functionals_relaxed_it": {"rev-vdW-DF2": {"lattice_longer_by_percent": 0.1, "bond_from_its_Mo_to_O_ang": 2.26}, "vdW-DF2": {"lattice_longer_by_percent": 2.7, "binding": "Its Mo is bonded to 1 O of the surface; 2 of its N are each bonded to 1 Mo of the surface.", "bond_from_its_Mo_to_O_ang": 2.34}}, "orbital_levels_from_the_vacuum_eV": {"about": "An empty level within 1.2 eV of the vacuum is left out.", "r²SCAN+rVV10": {"free_adsorbate": {"highest_filled": -4.57}}}, "runs_below": "They are those on the slab with its adsorbate, and any that ran out of memory. The references' had like inputs, and are left out with their warnings. The first steps were stopped after six on purpose, which the DFT code can call a failure.", "run_times": ["relaxations with a learned potential, and not DFT (164 atoms): 63 s on one shared H100.", "search for poses with the learned potential PET-MAD-S 1.6.0 and D3 (164 atoms): 2,996 s on 16 vCPUs (AMD EPYC).", "r²SCAN+rVV10 first steps from several poses in the DFT code, 3 runs (164 atoms): 1,190 to 2,243 s each on 16 vCPUs (AMD EPYC).", "r²SCAN+rVV10 relaxation, 3 runs (164 atoms): 1,493 to 1,804 s each on 16 vCPUs (AMD EPYC).", "r²SCAN+rVV10 single point (164 atoms): 1,535 s on 60 vCPUs (Intel Xeon).", "r²SCAN+rVV10 single point, 2 runs (164 atoms): 400 to 415 s each on 32 vCPUs (AMD EPYC, Intel Xeon).", "rev-vdW-DF2 relaxation (164 atoms): 1,256 s on 16 vCPUs (AMD EPYC).", "rev-vdW-DF2 single point (164 atoms): 106 s on 32 vCPUs (AMD EPYC).", "vdW-DF2 relaxation (164 atoms): 1,061 s on 16 vCPUs (AMD EPYC).", "vdW-DF2 single point (164 atoms): 132 s on 32 vCPUs (AMD EPYC).", "run in the DFT code that needed more memory: 26 s on 8 vCPUs (AMD EPYC)."]}